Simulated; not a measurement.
{"formula": "NaCu2U2S6", "space_group": "P-1", "property": "relaxed structure and formation energy", "method": {"name": "r²SCAN", "program": "dft", "known_error": "On compounds of Pa to Cm in our tests, with or without rVV10, it missed over 50 measured formation enthalpies by 0.07 to 0.08 eV per atom and 147 volumes by 2.2% on average. Its competing phases and elements may have used any of our builds. Put on one zero, their energies agreed within 0.13 meV per atom in nine of ten, but about one magnetic run in fifty ended in another state."}, "notes": ["A learned potential took the relaxation's first steps, and DFT finished it. No distortion of lower symmetry was looked for, except any that an order of spins or orbitals brings, so the crystal may be unstable against one.", "The values with spin–orbit coupling rest on a further run, with no atom moved and the spins started along c. All the others leave it out. With Pa to Cm we haven't tested the coupling's effect on the formation energy against measurement, and it can differ much between functionals and between programs.", "The hull is built from a list of measured and predicted phases of these elements, in the same method. Most of those were relaxed by a learned potential and then loosely by DFT, which in a few left the potential's cell as it was.", "In our tests the cohesive energies of 22 transition metals missed by 0.4 eV per atom on average, and a compound carries its elements' errors in proportion.", "In our tests the cohesive energies of Th to Cm missed by up to 1 eV per atom.", "A label such as S1 counts that element's sites, in the structure's order.", "The formation energy is relative to bcc Na, fcc Cu, α-U and orthorhombic S₈.", "Our list of phases has no other structure of this formula, so none was compared.", "A partly filled 5f shell has several states in r²SCAN, and a calculation can end in one that is up to 0.1 eV per atom above the lowest, with another gap and another ranking of the magnetic orders.", "The moments on uranium are the spins alone, without the orbital moment, which opposes the spin and is usually as large or larger. The real moments on uranium, and their order, may be quite different, or they may vanish.", "Uranium has no stable isotope, so this crystal is radioactive.", "r²SCAN can choose the wrong magnetic order, or give one to a crystal that really has none."], "caution": "Some of these results are doubtful; see the notes after them.", "values": {"formation_energy_eV_per_atom": -1.308, "energy_above_hull_meV_per_atom": 26, "cohesive_energy_eV_per_atom": 4.72, "band_gap_eV": 0.09, "gap_is_direct": false, "least_direct_gap_eV": 0.11, "density_g_per_cm3": 5.37, "volume_Å3_per_atom": 23.0, "magnetic_order": "ferromagnetic", "kind_of_order_is_decided_in_this_method": false, "net_moment_μB_per_formula_unit": 3.0, "formation_energy_with_spin_orbit_eV_per_atom": -1.317, "band_gap_with_spin_orbit_eV": 0.0, "dimensions_of_bonding": 3, "is_polar": false, "nearest_neighbours_Å": {"Cu–S": 2.27, "U–S": 2.64, "Na–S": 2.78}, "neighbours": {"Na": "6 S (2 at 2.78, 2 at 2.79 and 2 at 3.11 Å) [NaS₆ octahedron, uneven bonds, angles 80 to 100°]", "Cu": "4 S at 2.27 to 2.41 Å, 1 Cu at 2.79 Å, 2 U at 3.24 and 3.31 Å and 1 Na at 3.29 Å [CuS₄ tetrahedron, angles 105 to 114°]", "U": "6 S at 2.64 to 2.75 Å and 2 Cu at 3.24 and 3.31 Å [US₆ octahedron, angles 82 to 98°]", "S1": "1 Cu at 2.33 Å, 2 U at 2.66 and 2.68 Å and 1 Na at 2.78 Å", "S2": "1 Cu at 2.27 Å, 2 U at 2.64 Å and 1 Na at 3.11 Å", "S3": "2 Cu at 2.29 and 2.41 Å (73° apart), 2 U at 2.70 and 2.75 Å and 1 Na at 2.79 Å"}, "shortest_distances_of_other_pairs_Å": {"Na–U": 3.84, "U–U": 3.97}, "lowest_mixture_of_other_formulas": [{"formula": "Cu2U3S7", "space_group": "P6_3", "share_of_atoms": 0.545, "formation_energy_eV_per_atom": -1.486, "structure_is_from": "the Materials Project"}, {"formula": "Na3US4", "space_group": "P2/c", "share_of_atoms": 0.182, "formation_energy_eV_per_atom": -1.597, "structure_is_from": "Alexandria"}, {"formula": "NaCuUS3", "space_group": "Cmcm", "share_of_atoms": 0.136, "formation_energy_eV_per_atom": -1.415, "structure_is_from": "OQMD"}, {"formula": "CuS", "space_group": "R-3m", "share_of_atoms": 0.136, "formation_energy_eV_per_atom": -0.293, "structure_is_from": "our own calculations"}], "energy_above_that_mixture_meV_per_atom": 26}, "structure": {"cell": {"a": 6.837, "b": 6.862, "c": 7.156, "alpha": 62.81, "beta": 62.54, "gamma": 63.56}, "sites": [["Na", "1a", 0, 0, 0], ["Cu", "2i", 0.45, 0.7916, 0.6208], ["U", "2i", 0.3245, 0.3332, 0.0019], ["S", "2i", 0.0964, 0.7223, 0.7637], ["S", "2i", 0.2947, 0.5433, 0.2493], ["S", "2i", 0.4379, 0.0601, 0.7589]], "relaxed_in": "r²SCAN", "before_relaxation": {"source": "a calculated one from the Alexandria database", "space_group": "P-1", "cell": {"a": 6.826, "b": 6.845, "c": 7.185, "alpha": 62.94, "beta": 62.74, "gamma": 63.73}, "sites": [["Na", "1a", 0, 0, 0], ["Cu", "2i", 0.4489, 0.7924, 0.6233], ["U", "2i", 0.3243, 0.3323, 0.0026], ["S", "2i", 0.0948, 0.7197, 0.7651], ["S", "2i", 0.294, 0.5452, 0.2471], ["S", "2i", 0.4415, 0.0629, 0.758]]}}, "notes_on_the_results": {"notes": ["Another state ties with parallel spins, which are shown by convention.", "Through its 6 S, Na shares edges with 2 Cu and 6 U, and corners with 4 Cu. Through its 4 S, Cu shares edges with 1 Na, 1 Cu and 2 U, and corners with 2 Na and 4 U. Through its 6 S, U shares edges with 3 Na, 2 Cu and 3 U, and corners with 4 Cu.", "The CuS in the mixture lies 8 meV per atom below a measured form, which is in space group P6_3/mmc (COD 9009723).", "The magnetic order is undecided, since the lowest states are too close to rank with confidence.", "The band gap is indirect, from a point near k = (0.44, 0.5, 0.11) to the zone-boundary point k = (0.5, 0.5, 0.5). Both edges of the gap belong to the majority spin. The least direct gap within one spin lies at the zone-boundary point k = (0.5, 0.5, 0). r²SCAN puts the filled 5f levels of uranium too high and the empty ones too low, so the real gap may be much wider than r²SCAN's. Here k is in the reciprocal axes of the conventional cell.", "With spin–orbit coupling it has no gap, as the valence and conduction bands, of both spins together, touch."]}, "run_times": {"relaxation_and_ground_state": ["The learned potential PET-OMat, first guess at the structure, which DFT may not use (11 atoms): 7 s on 4 vCPUs (Intel Xeon).", "r²SCAN single point (11 atoms, 48 k-points, spin-polarised): 38 s on 4 vCPUs (Intel Xeon).", "r²SCAN single point, 29 runs: from 10 s (11 atoms, 5×5×5 k-mesh, light settings) to 3.7 min (11 atoms, 392 k-points, spin-polarised) on 16 vCPUs (Intel Xeon), summing to 27 min.", "r²SCAN relaxation, 2 runs (spin-polarised): 3.1 min (11 atoms, 80 k-points, 7 steps) and 4.9 min (22 atoms, 48 k-points, 6 steps) on 16 vCPUs (Intel Xeon).", "r²SCAN single point with band energies, 4 runs (11 atoms, spin-polarised): from 30 s (5×5×5 k-mesh, bands at 19 k-points) to 76 s (384 k-points, bands at 454 k-points) on 16 vCPUs (Intel Xeon), summing to 3.8 min.", "r²SCAN+SOC single point with band energies (11 atoms, 5×5×5 k-mesh, bands at 19 k-points): 80 s on 16 vCPUs (Intel Xeon).", "Together these used 11 vCPU-hours."]}}